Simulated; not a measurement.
{"formula": "CsH", "space_group": "Pm-3m", "property": "band gap under pressure", "method": {"name": "r²SCAN+rVV10, from cells of slightly less and more volume with the shape and atoms relaxed, at 0 K", "program": "dft", "known_error": "In our tests of r²SCAN on nine mostly stiff crystals without moments, the gap's dE/d ln V was on average 1.0 eV from the measured one and its dE/dP 7 meV per GPa, though a soft crystal's error per GPa can be many times that."}, "notes": ["The remaining notes are on the crystal's structure and ground state.", "The gap in r²SCAN+rVV10 is typically 20 to 30% too narrow, by our tests."], "caution": "Some of these results are doubtful; see the notes after them.", "structure": {"cell": {"a": 3.763}, "sites": [["Cs", "1a", 0, 0, 0], ["H", "1b", 0.5, 0.5, 0.5]], "relaxed_in": "r²SCAN+rVV10", "starting_structure": "a calculated one from the Materials Project"}, "values": {"gap_slope_with_pressure_meV_per_GPa": -21.0, "gap_slope_with_log_volume_eV": 0.33, "least_direct_gap_slope_with_log_volume_eV": 0.33, "hydrostatic_bulk_modulus_GPa": 15.7}, "measured": ["Measured: bulk modulus 14.2 GPa (8-coordinate, high-pressure phase)."], "ground_state": {"method": "r²SCAN+rVV10", "program": "dft", "energy_above_hull_meV_per_atom": 0, "band_gap_eV": 3.13, "magnetic_order": "none"}, "notes_on_the_results": {"notes": ["With 2% less and more volume (steps of 0.02 in ln V), and the shape and atoms relaxed, the pressure changes by +0.33 and −0.30 GPa, which is a bulk modulus of 15.7 GPa.", "The r²SCAN+rVV10 gap changes by −7 meV when squeezed and by +7 meV when stretched, so dE/d ln V is 0.33 eV and dE/dP is −21.0 meV per GPa.", "The gap stays direct, so the least direct gap has nearly the same slope.", "A slope of under 1 eV in the volume is within the method's error, so even its sign is unsure."]}, "run_times": {"this_property": ["r²SCAN+rVV10 relaxation in a fixed cell, 3 runs (2 atoms, 686 k-points, 1 step): 6 s each on 4 vCPUs (Intel Xeon), summing to 18 s.", "r²SCAN+rVV10 single point with band energies, 3 runs (2 atoms, 256 k-points, bands at 36 k-points): 9 s each on 4 vCPUs (Intel Xeon), summing to 27 s.", "Together these used 3.0 vCPU-minutes."]}}